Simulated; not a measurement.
{"formula": "YSbTe", "space_group": "P4/nmm", "property": "optical response and colour of a metal", "method": {"name": "r²SCAN+rVV10", "program": "dft", "known_error": "In our tests on 21 metals, its reflectance near 633 nm missed the measured one by 4 percentage points in the median, but by 19 to 28 in copper, TiN and AuAl₂, and in an earlier test by 38 in VN."}, "notes": ["The spectrum is that of independent particles, without local fields or spin–orbit coupling. The free electrons' damping isn't calculated, but taken as 0.1 eV. The transitions between bands are smeared by 0.1 eV, and their lifetimes, which would smooth peaks and dips, are left out.", "A reflectance is a flat surface's at normal incidence, and the colour is that of its mirror reflection in daylight. They and ε are means over polarisations. The film is free-standing and has that mean ε, and the sunlight is AM1.5G. The sphere is far smaller than the wavelength, and a value for a range is a mean over photon energy. The dip is the lowest clear local minimum from 390 to 750 nm, and its place is only rough.", "The lowest plasmon is taken as the first energy at which ε₁ rises through zero with an ε₂ under 2, or under 5 if that zero is sharp. The strongest peak of energy loss can lie far higher. Over 8 eV ε₁ often grazes zero, so the plasmon can be many eV wide, and another zero could have counted. Its energy hasn't been tested against measurement."], "values": {"unscreened_plasma_energy_of_free_electrons_eV": 4.44, "least_unscreened_plasma_energy_over_polarisations_eV": 0.79, "polarisation_of_plasmon_and_onset": "across c", "lowest_plasmon_eV": 15.93, "interband_onset_eV": null, "reflectance_percent": {"450 nm": 41, "550 nm": 32, "633 nm": 37, "650 nm": 39}, "permittivity_at_633_nm": {"ε1": 3.9, "ε2": 6.4}, "dip_in_reflectance": {"wavelength_nm": 570, "reflectance_percent": 31}, "interband_ε2": {"0.5 eV": 6.9, "0.75 eV": 12, "1 eV": 7.0, "1.25 eV": 15, "1.5 eV": 9.9, "2 eV": 6.0, "3 eV": 12, "5 eV": 13}, "colour_CIELAB": {"L*": 64, "a*": 5, "b*": -9, "C*": 10}, "sunlight_absorbed_by_an_opaque_piece_percent": 51, "daylight_through_a_10_nm_film_percent": 49, "width_of_hyperbolic_range_eV": 0.71, "absorption_of_a_small_sphere_in_water_um2_per_um3": {"400 to 700 nm": 14, "700 to 1350 nm": 6.9}, "mean_interband_ε2_from_800_to_2500_nm": 11}, "structure": {"origin_choice": 2, "cell": {"a": 4.249, "c": 9.282}, "sites": [["Y", "2c", 0.25, 0.25, 0.2767], ["Sb", "2a", 0.75, 0.25, 0], ["Te", "2c", 0.25, 0.25, 0.6234]], "relaxed_in": "r²SCAN+rVV10", "starting_structure": "a calculated one from the Alexandria database"}, "ground_state": {"method": "r²SCAN+rVV10", "program": "dft", "energy_above_hull_meV_per_atom": 0, "magnetic_order": "none"}, "notes_on_the_results": {"notes": ["The free electrons' plasma energy is 4.44 eV (5.4 across c and 0.8 along c). The plasmon is given for light polarised across c, where the crystal conducts best. That polarisation's ε₁ first rises through zero at 2.00 eV, but with an ε₂ of 6.3 that is too damped to count as a plasmon. The lowest zero that is sharp, or has little loss, is the plasmon at 15.93 eV.", "Up to 8 eV, the mean ε₂ of the transitions between bands has local peaks of 12 at 0.7 eV, 16 at 1.3 eV and 14 at 4.8 eV. For light polarised across c, the ε₂ of the transitions between bands is already over 1 at 0.3 eV, the lowest energy that is looked at, so no onset is given. A clear window, in which it stays under 1 just above the plasmon, is looked for only where the plasmon lies under 5 eV.", "At 633 nm, by axis, ε is −0.65 + 6.5i across c and 13 + 6.2i along c. Depending on the polarisation, it reflects 37% across c and 35% along c, a contrast of 2 points.", "Between 0.5 and 5 eV, a small sphere of it in water absorbs with its most prominent peak at 1.86 eV, where its cross-section for each volume is 20 μm² per μm³ and ε is −2.3 + 6.8i for the polarisation that absorbs most. By 5 eV that cross-section has risen further, to 40. The sphere's plasmon needs ε₁ near −3.5 and a small ε₂.", "From 0.3 eV, the lowest energy that is looked at, to 1.01 eV the crystal is hyperbolic: ε₁ is negative for one polarisation and positive for another, and in both larger in size than ε₂. The loss matters least at 0.41 eV, where ε is −176 + 48i across c and 12 + 3.4i along c. Its upper end is set by the negative ε₁, and just beyond it ε is −12 + 13i across c.", "The remaining notes are on the crystal's structure and ground state.", "Spin–orbit coupling takes the ground state's density of states at the Fermi level from 0.17 to 0.13 per eV per atom."]}, "run_times": {"this_property": ["r²SCAN+rVV10 single point with independent-particle optics (6 atoms, 196 k-points, 98-point k-mesh for the optics, 100 bands, k·p interpolation between the k-points): 2.3 min on 4 vCPUs (AMD EPYC)."]}}